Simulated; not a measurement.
{"formula": "KLiBeS2", "space_group": "I-4m2", "property": "refractive index and optical absorption", "method": {"name": "r²SCAN by independent particles, moved to HSE06's gap, without excitons, local fields, phonons or spin–orbit coupling", "program": "dft", "known_error": "In our tests on 54 crystals with direct gaps over 1.2 eV, it missed the refractive index measured below the gap by 3% on average, while Abbe numbers were about a quarter too high, and absorption near the edge was often only half the measured."}, "notes": ["Coordinates of k are in the reciprocal axes of the conventional cell.", "The remaining notes are on the crystal's structure and ground state.", "The gap in r²SCAN is typically 20 to 30% too narrow, by our tests."], "structure": {"cell": {"a": 3.745, "c": 12.981}, "sites": [["K", "2a", 0, 0, 0], ["Li", "2c", 0, 0.5, 0.25], ["Be", "2d", 0, 0.5, 0.75], ["S", "4e", 0, 0, 0.345]], "relaxed_in": "r²SCAN", "starting_structure": "a calculated one, made by putting other elements into a structure from the Materials Project or the Crystallography Open Database and relaxing it with the learned potential PET-OMat"}, "values": {"refractive_index_at_long_wavelengths": 2.01, "electronic_permittivity": 4.03, "refractive_index_at_589_nm": 2.06, "refractive_index_at_589_nm_by_polarisation": {"across c": 2.08, "along c": 2.03}, "birefringence_at_long_wavelengths": 0.036, "birefringence_at_589_nm": 0.041, "abbe_number": 27, "onset_of_direct_absorption_at_1_per_μm_eV": 4.74, "onset_above_band_gap_eV": 0.54, "onset_of_direct_absorption_at_10_per_μm_eV": 5.39, "direct_absorption_at_589_nm_per_μm": 0, "efficiency_of_an_ideal_solar_cell_0.5_μm_thick_by_direct_absorption_percent": 0.0}, "ground_state": {"method": "r²SCAN", "program": "dft", "energy_above_hull_meV_per_atom": 45, "magnetic_order": "none"}, "notes_on_the_results": {"notes": ["Every transition is moved up by 0.51 eV, which makes the least direct gap 4.24 eV, as in HSE06. The band gap in HSE06 is 4.20 eV, and without phonons nothing is absorbed between the two.", "The transition across r²SCAN's least direct gap, at the zone-boundary point k = (0, 0, 1), is weak: its Kane energy 2|p|²/m is 0.17 eV, as a mean over polarisations (0.25 across c and 0.00 along c). That is summed over the 2 transitions within about 0.03 eV of the lowest. The first transition at that point whose mean Kane energy is 1 eV or more lies 1.37 eV higher.", "Direct absorption that is under 1 per μm, but can still matter in a thick piece, begins at the least direct gap of 4.24 eV.", "Some polarisation reaches 1 per μm at 4.68 eV, and at 5.06 eV all of them do, a spread of 0.39 eV. By axis, it is first reached at 4.68 eV across c and 5.06 eV along c.", "Up to 11 eV, the mean ε₂, smoothed by 0.1 eV, has peaks of 11 at 7.1 eV and 9.0 at 8.4 eV.", "The onsets share the error of HSE06's gap. In our tests on crystals other than halides to which it gave 4 to 6 eV, HSE06 missed 14 measured band gaps by 0.4 eV on average, nearly always too narrow, and 28 edges of absorption by as much, either way."]}, "run_times": {"this_property": ["HSE06 single point with band energies (5 atoms, 75 k-points, bands at 3 k-points): 4 s on 16 vCPUs (AMD EPYC).", "r²SCAN single point with independent-particle optics (5 atoms, 243 k-points, 32 bands, k·p interpolation between the k-points): 19 s on 4 vCPUs (Intel Xeon).", "r²SCAN single point with independent-particle optics (5 atoms, 243 k-points, 1 k-point for the optics, 11 empty bands): 4 s on 4 vCPUs (Intel Xeon).", "Together these used 2.6 vCPU-minutes."]}}